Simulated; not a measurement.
{"formula": "BiBr2F", "space_group": "Immm", "property": "spin–orbit splittings at the band edges", "method": {"name": "r²SCAN with spin–orbit coupling", "program": "dft", "known_error": "In our tests on 11 semiconductors with no atom heavier than tellurium, r²SCAN's split-off energies were typically 5% under the measured ones (in Carrier and Wei, arXiv:cond-mat/0403409), while its gaps are usually too narrow, and its spin splittings have had only one test against measurement (Sakano et al., arXiv:1205.3005)."}, "notes": ["The bands, and so the gap, were made self-consistent with spin–orbit coupling, with no atom moved.", "The crystal has an inversion, which with time reversal keeps every level twofold, so no band's spins are split.", "Coordinates of k are in the reciprocal axes of the conventional cell.", "The remaining notes are on the crystal's structure and ground state.", "Without spin–orbit coupling, the gap in r²SCAN+rVV10 of a compound of Pb, Bi or Po can be far wider than the real one, as it is in PbTe and Bi₂Te₃.", "With spin–orbit coupling a gap in r²SCAN+rVV10 is usually too narrow, so it needn't be nearer the real one than the gap without."], "values": {"r²SCAN_gap_without_the_coupling_eV": 3.03, "r²SCAN_gap_with_the_coupling_eV": 2.17, "valence_top_at": "near k = (0.21, 0.46, 0)", "conduction_bottom_at": "zone-boundary point k = (0, 0.5, 0.5)", "valence_spin_splitting_meV": 0, "valence_spin_splitting_coefficient_α_eV_Å": 0, "conduction_spin_splitting_meV": 0, "conduction_spin_splitting_coefficient_α_eV_Å": 0}, "structure": {"cell": {"a": 4.164, "b": 4.509, "c": 12.553}, "sites": [["Bi", "2a", 0, 0, 0], ["Br", "4j", 0.5, 0, 0.1584], ["F", "2d", 0.5, 0, 0.5]], "relaxed_in": "r²SCAN+rVV10", "starting_structure": "a calculated one, made by putting other elements into a structure from the Materials Project or the Crystallography Open Database and relaxing it with the learned potential PET-OMat"}, "ground_state": {"method": "r²SCAN+rVV10", "program": "dft", "energy_above_hull_meV_per_atom": 60, "magnetic_order": "none"}, "notes_on_the_results": {"notes": ["Without the coupling, neither edge is a threefold level that lies clear of the other bands, so no split-off energy is given.", "The remaining notes are on the crystal's structure and ground state.", "The crystal's relaxation began in space group C2/m with 4 atoms in the primitive cell, and ended within 0.03 Å of the higher symmetry of space group Immm."]}, "run_times": {"this_property": ["r²SCAN single point, 2 runs (4 atoms): 3 s (72 k-points) and 13 s (320 k-points) on 4 vCPUs.", "r²SCAN single point with band energies, 4 runs (4 atoms, 72 k-points): from 4 s (bands at 52 k-points) to 12 s (bands at 108 k-points) on 4 vCPUs, summing to 30 s.", "r²SCAN+SOC single point with band energies (4 atoms, 72 k-points, with a search for the band edges over many further k-points): 6 s on 16 vCPUs (Intel Xeon).", "Together these used 4.7 vCPU-minutes."]}}